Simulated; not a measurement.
{"formula": "Sr4In3Ga", "space_group": "Pmm2", "property": "relaxed structure and formation energy", "method": {"name": "r²SCAN", "program": "dft", "known_error": "On alloys and other crystals with few anions or none in our tests, it missed measured formation enthalpies by 0.05 eV per atom and volumes by 1.5% on average. Its competing phases and elements may have used any of our builds. Put on one zero, their energies agreed within 0.13 meV per atom in nine of ten, but about one magnetic run in fifty ended in another state."}, "notes": ["The hull is built from a list of measured and predicted phases of these elements, in the same method. Most of those were relaxed by a learned potential and then loosely by DFT, which in a few left the potential's cell as it was.", "The states at the Fermi level are averaged over about 0.1 eV.", "A label such as Sr1 counts that element's sites, in the structure's order.", "The formation energy is relative to fcc Sr (ferromagnetic in r²SCAN, unlike the real metal; the moments lower that metal by about 8 meV per Sr atom), tetragonal In and α-Ga.", "Our list of phases has no other structure of this formula, so none was compared."], "structure": {"cell": {"a": 4.451, "b": 4.868, "c": 12.659}, "sites": [["Sr", "1a", 0, 0, 0], ["Sr", "1b", 0, 0.5, 0.282], ["Sr", "1c", 0.5, 0, 0.4947], ["Sr", "1d", 0.5, 0.5, 0.7941], ["In", "1a", 0, 0, 0.7145], ["In", "1b", 0, 0.5, 0.5724], ["In", "1c", 0.5, 0, 0.2078], ["Ga", "1d", 0.5, 0.5, 0.072]], "relaxed_in": "r²SCAN", "before_relaxation": {"source": "a calculated one from the Alexandria database", "space_group": "Pmm2", "cell": {"a": 4.414, "b": 4.943, "c": 12.717}, "sites": [["Sr", "1a", 0, 0, 0], ["Sr", "1b", 0, 0.5, 0.2831], ["Sr", "1c", 0.5, 0, 0.4939], ["Sr", "1d", 0.5, 0.5, 0.7962], ["In", "1a", 0, 0, 0.7162], ["In", "1b", 0, 0.5, 0.572], ["In", "1c", 0.5, 0, 0.2095], ["Ga", "1d", 0.5, 0.5, 0.0719]]}}, "values": {"formation_energy_eV_per_atom": -0.526, "energy_above_hull_meV_per_atom": 23, "cohesive_energy_eV_per_atom": 2.68, "band_gap_eV": 0.0, "states_at_fermi_level_per_eV_per_atom": 0.52, "unenhanced_sommerfeld_coefficient_mJ_per_K2_per_mol_of_atoms": 1.21, "density_g_per_cm3": 4.63, "volume_Å3_per_atom": 34.29, "magnetic_order": "none", "dimensions_of_bonding": 3, "is_polar": true, "nearest_neighbours_Å": {"In–Ga": 2.98, "In–In": 3.03, "Sr–Ga": 3.42, "Sr–In": 3.43}, "neighbours": {"Sr1": "4 Ga at 3.42 Å, 3 In (2 at 3.45 and 1 at 3.61 Å) and 6 Sr (4 at 4.20 and 2 at 4.32 Å)", "Sr2": "5 In (4 at 3.43 and 1 at 3.68 Å), 2 Ga at 3.47 Å and 6 Sr (4 at 4.26 and 2 at 4.32 Å)", "Sr3": "7 In (4 at 3.44, 2 at 3.56 and 1 at 3.63 Å) and 4 Sr at 4.26 Å", "Sr4": "6 In (4 at 3.45 and 2 at 3.58 Å), 1 Ga at 3.52 Å and 4 Sr at 4.20 Å", "In1 and In2": "2 In at 3.03 Å (107° apart) and 7 Sr at 3.44 to 3.68 Å", "In3": "2 Ga at 2.98 Å (110° apart) and 7 Sr (4 at 3.43, 2 at 3.45 and 1 at 3.63 Å)", "Ga": "2 In at 2.98 Å (110° apart) and 7 Sr (4 at 3.42, 2 at 3.47 and 1 at 3.52 Å)"}, "lowest_mixture_of_other_formulas": [{"formula": "SrIn", "space_group": "Fdd2", "share_of_atoms": 0.75, "formation_energy_eV_per_atom": -0.564, "structure_is_from": "the Materials Project"}, {"formula": "Sr8Ga7", "space_group": "P2_13", "share_of_atoms": 0.208, "formation_energy_eV_per_atom": -0.481, "structure_is_from": "the Materials Project"}, {"formula": "SrGa2", "space_group": "P6/mmm", "share_of_atoms": 0.042, "formation_energy_eV_per_atom": -0.602, "structure_is_from": "the Materials Project"}], "energy_above_that_mixture_meV_per_atom": 23}, "notes_on_the_results": {"notes": ["DFT reaches this structure both by itself and after a learned potential has taken the relaxation's first steps. No distortion of lower symmetry was looked for, except any that an order of spins or orbitals brings, so the crystal may be unstable against one.", "No moments survive from a start with parallel spins."]}, "run_times": {"relaxation_and_ground_state": ["The learned potential PET-MAD, first guess at the structure, which DFT may not use (8 atoms): 15 s on 4 vCPUs (AMD EPYC).", "r²SCAN single point, 5 runs (8 atoms): from 14 s (120 k-points, light settings) to 31 s (336 k-points) on 4 vCPUs (AMD EPYC), summing to 2.0 min.", "r²SCAN relaxation, 3 runs (8 atoms): from 16 s (168 k-points, 5 steps) to 23 s (336 k-points, 5 steps) on 16 vCPUs (AMD EPYC), summing to 59 s.", "r²SCAN relaxation (8 atoms, 60 k-points, 5 steps): 21 s on 4 vCPUs (AMD EPYC).", "r²SCAN single point with band energies (8 atoms, 168 k-points, bands at 177 k-points): 7 s on 16 vCPUs (AMD EPYC).", "Together these used 28 vCPU-minutes."]}}